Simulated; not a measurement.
{"material": "amorphous Hf₆₀Ta₂₉Al₁₁ oxide", "nominal_atomic_percent": {"Al": 3.56, "Hf": 19.42, "O": 67.64, "Ta": 9.39}, "how_its_cells_were_made": "The learned potential PET-MAD-S 1.6 cooled 6 melts of about 100 atoms (starting temperature 4300 to 4500 K) at 96 to 99 K/ps, with its pressure corrected to DFT's, to 45% of their starting temperature, and then to 300 K in a few ps. VASP, in r²SCAN+rVV10 without spin, then relaxed each glass's atoms and volume at 0 K. Springs kept the hot anions from pairing. So fast a quench leaves more disorder than a real glass has, and the composition may really crystallise or unmix.", "cell": "Number 5 of 6. One cell's values scatter about the glass's.", "atoms_in_the_cell": {"Al": 3, "Hf": 20, "O": 67, "Ta": 9}, "structure": {"method": "A learned potential's quench, last relaxed in r²SCAN+rVV10 by our DFT code.", "cubic_cell_side_angstrom": 10.66, "positions_angstrom": {"Al": [[8.68, 2.38, 4.41], [7.32, 6.17, 1.62], [7.49, 5.11, 5.95]], "Hf": [[9.45, 6.32, 9.88], [6.45, 0.81, 6.64], [10.56, 0.21, 10.17], [3.42, 5.7, 8.54], [3.31, 1.2, 8.08], [8.96, 3.25, 7.48], [6.57, 1.42, 9.8], [3.36, 0.58, 0.72], [10.41, 0.34, 6.88], [1.86, 6.97, 4.1], [2.58, 8.75, 6.9], [9.79, 7.68, 6.06], [0.81, 3.23, 9.21], [2.44, 8.05, 0.19], [8.55, 10.07, 4.17], [5.09, 8.63, 8.87], [9.6, 5.49, 3.58], [6.31, 4.86, 9.31], [0.25, 2.12, 2.49], [10.5, 7.96, 1.76]], "O": [[3.6, 6.01, 3.83], [8.36, 0.1, 9.95], [0.6, 6.77, 0.1], [10.15, 9.63, 5.41], [9.11, 9.42, 2.33], [1.81, 8.01, 2.32], [9.01, 5.9, 5.56], [7.63, 2.46, 2.77], [3.22, 6.27, 0.58], [4.49, 1.31, 9.79], [6.55, 0.53, 0.99], [7.35, 1.05, 4.79], [2.1, 2.73, 7.6], [6.84, 8.08, 7.61], [0.86, 5.71, 2.48], [10.17, 1.72, 8.58], [5.61, 5.56, 1.73], [5.31, 3.4, 3.55], [0.74, 3.46, 0.74], [1.49, 2.54, 4.31], [4.62, 4.17, 8.6], [8.34, 10.29, 7.03], [6.65, 10.13, 3.07], [7.4, 2.04, 7.99], [7.55, 4.89, 7.72], [0.87, 5.24, 4.82], [2.97, 3.93, 2.23], [3.89, 9.85, 2.2], [1.0, 9.48, 0.48], [6.9, 7.88, 1.82], [6.74, 3.26, 10.37], [5.12, 6.61, 9.26], [4.54, 0.94, 4.11], [9.19, 6.32, 1.68], [1.74, 10.66, 6.96], [1.81, 1.21, 9.91], [3.49, 3.44, 5.19], [10.0, 1.22, 1.02], [3.85, 9.93, 7.93], [1.12, 7.56, 6.12], [4.76, 1.68, 6.91], [4.54, 1.87, 1.76], [2.97, 8.85, 4.79], [7.88, 3.49, 5.6], [2.13, 1.31, 2.24], [6.02, 5.89, 5.47], [5.6, 9.76, 5.67], [9.73, 4.4, 9.34], [6.78, 8.75, 10.07], [6.31, 10.38, 8.42], [9.12, 8.45, 0.02], [7.47, 5.49, 3.35], [2.67, 5.39, 6.75], [7.58, 5.98, 10.49], [9.66, 1.96, 6.02], [2.06, 4.72, 9.67], [5.39, 7.87, 3.98], [9.23, 7.42, 8.12], [10.24, 9.69, 8.48], [9.8, 3.54, 3.48], [9.69, 0.99, 3.66], [2.55, 7.72, 8.78], [4.41, 7.68, 6.89], [7.91, 8.3, 5.17], [10.35, 7.47, 3.87], [3.91, 9.35, 10.46], [0.17, 4.04, 7.18]], "Ta": [[1.9, 4.98, 1.09], [8.21, 9.24, 8.66], [7.54, 9.4, 1.1], [1.74, 3.97, 5.94], [3.32, 2.51, 3.53], [4.51, 9.56, 3.88], [6.16, 1.45, 2.79], [5.34, 5.29, 3.51], [6.08, 7.86, 5.84]]}}, "density": {"method": "The volume that VASP's r²SCAN+rVV10 gave after the learned potential's quench.", "known_error": "It was 4% from the measured density (root mean square) in 45 oxide glasses and dense films.", "g_per_cm3": 8.71}, "thermal_conductivity": {"method": "Calculated by the harmonic theory of Allen and Feldman, in r²SCAN+rVV10 without spin, by our plane-wave PAW DFT code. That relaxed the cell's atoms again at its volume, to 0.003 eV/Å, and found its force constants by perturbation theory, at 500 eV and Γ. They were interpolated to 4×4×4 wavevectors, with the long-ranged forces of the Born charges. A mode's diffusivity sums its couplings to the others by the heat flux, and we gave that sum's delta function a Gaussian's standard deviation of 1.2 meV, which is four spacings of the lower half of the modes. The modes have Bose–Einstein statistics, and the structure is frozen at every temperature. Anharmonicity, the long free paths of sound waves, any electrons' heat and a film's interfaces are left out.", "known_error": "It usually reads low, and it failed its check on films. For about 55 bulk oxide glasses at room temperature, it gave a median 0.8 of the measured value, and 0.65 to 1.1 for eight in ten. About a quarter of those were measured as diffusivities, which we multiplied by our own heat capacities. For 19 oxide and nitride films the median was 0.8 too, but that range was 0.5 to 1.6, and it predicted the changes between one laboratory's films no better than assuming none. In–Zn and In–Ga–Zn oxides read 0.45 to 0.75, and no oxide of Hf or Zr could be checked. Other temperatures are nearly unchecked, and the cold values can be much lower still, as Si₃N₄'s was at 100 K.", "at_300_k_w_per_m_k": 0.79, "along_x_y_and_z_at_300_k_w_per_m_k": [0.834, 0.738, 0.798], "by_temperature_w_per_m_k": {"100 K": 0.381, "150 K": 0.528, "200 K": 0.642, "250 K": 0.728, "300 K": 0.79, "400 K": 0.87, "500 K": 0.914, "600 K": 0.942}}, "dielectric_response": {"method": "Perturbation theory in r²SCAN+rVV10 by our DFT code, on a shifted 2×2×2 mesh, with the ions' part from the harmonic modes at Γ. One soft mode can dominate that part in a cell.", "known_error": "These weren't themselves checked against measurements. In 356 oxide cells both constants were a median 2% above those of a method in VASP, whose static constant erred by about 25% against measured oxides. That one was 1.6 to 1.8 times too high for five of nine films with much La or Zr, and only 0.4 to 0.6 of the four highest measured constants, those of Nb₂O₅, SrTa₂O₆, LaLuO₃ and a bismuth borate.", "electronic_dielectric_constant": 4.34, "static_dielectric_constant": 20.5, "mean_born_charges_e": {"Al": 3.13, "Hf": 5.1, "O": -2.43, "Ta": 5.72}}, "run_times": ["r²SCAN+rVV10 relaxation, perturbation theory with a field and Allen–Feldman sums in our DFT code (99 atoms): 763 s on 16 vCPUs (AMD EPYC)."]}